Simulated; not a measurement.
{"formula": "Sc5Pt2", "space_group": "Ibam", "property": "relaxed structure and formation energy", "method": {"name": "r²SCAN", "program": "dft", "known_error": "On alloys and other crystals with few anions or none in our tests, it missed measured formation enthalpies by 0.05 eV per atom and volumes by 1.5% on average. Its competing phases and elements may have used any of our builds. Put on one zero, their energies agreed within 0.13 meV per atom in nine of ten, but about one magnetic run in fifty ended in another state."}, "notes": ["A learned potential took the relaxation's first steps, and DFT finished it. No distortion of lower symmetry was looked for, except any that an order of spins or orbitals brings, so the crystal may be unstable against one.", "The values with spin–orbit coupling rest on a further run, with no atom moved. All the others leave it out.", "The hull is built from a list of measured and predicted phases of these elements, in the same method. Most of those were relaxed by a learned potential and then loosely by DFT, which in a few left the potential's cell as it was.", "In our tests the cohesive energies of 22 transition metals missed by 0.4 eV per atom on average, and a compound carries its elements' errors in proportion.", "The states at the Fermi level are averaged over about 0.1 eV.", "A label such as Sc1 counts that element's sites, in the structure's order.", "The formation energy is relative to hcp Sc (ferromagnetic in r²SCAN, unlike the real metal; the moments lower that metal by about 40 meV per Sc atom) and fcc Pt.", "Our list of phases has no other structure of this formula, so none was compared."], "values": {"formation_energy_eV_per_atom": -0.873, "energy_above_hull_meV_per_atom": 25, "cohesive_energy_eV_per_atom": 5.37, "band_gap_eV": 0.0, "states_at_fermi_level_per_eV_per_atom": 0.93, "unenhanced_sommerfeld_coefficient_mJ_per_K2_per_mol_of_atoms": 2.2, "density_g_per_cm3": 7.12, "volume_Å3_per_atom": 20.5, "magnetic_order": "none", "formation_energy_with_spin_orbit_eV_per_atom": -0.876, "band_gap_with_spin_orbit_eV": 0.0, "states_at_fermi_level_with_spin_orbit_per_eV_per_atom": 0.93, "dimensions_of_bonding": 3, "is_polar": false, "nearest_neighbours_Å": {"Sc–Pt": 2.65}, "neighbours": {"Sc1": "4 Pt at 2.86 Å and 8 Sc (4 at 3.05, 2 at 3.15 and 2 at 3.18 Å) [distorted cuboctahedron]", "Sc2": "4 Pt (2 at 2.72 and 2 at 3.02 Å) and 9 Sc at 3.12 to 3.43 Å", "Sc3": "4 Pt (1 at 2.65, 1 at 2.96 and 2 at 3.29 Å) and 7 Sc at 3.05 to 3.43 Å", "Pt": "10 Sc at 2.65 to 3.29 Å"}, "lowest_mixture_of_other_formulas": [{"formula": "Sc2Pt", "space_group": "Pnma", "share_of_atoms": 0.857, "formation_energy_eV_per_atom": -1.047, "structure_is_from": "the Materials Project"}, {"formula": "Sc", "share_of_atoms": 0.143}], "energy_above_that_mixture_meV_per_atom": 25}, "structure": {"cell": {"a": 6.59, "b": 13.698, "c": 6.358}, "sites": [["Sc", "4a", 0, 0, 0.25], ["Sc", "8g", 0, 0.2302, 0.25], ["Sc", "8j", 0.148, 0.4132, 0], ["Pt", "8j", 0.247, 0.6243, 0]], "relaxed_in": "r²SCAN", "before_relaxation": {"source": "a calculated one from the Alexandria database", "space_group": "Ibam", "cell": {"a": 6.63, "b": 13.748, "c": 6.343}, "sites": [["Sc", "4a", 0, 0, 0.25], ["Sc", "8g", 0, 0.2299, 0.25], ["Sc", "8j", 0.1483, 0.4129, 0], ["Pt", "8j", 0.2458, 0.6242, 0]]}}, "notes_on_the_results": {"notes": ["The relaxed crystal is itself among the listed phases, one from Alexandria.", "No lower state came from starting with parallel or opposed spins."]}, "run_times": {"relaxation_and_ground_state": ["The learned potential PET-MAD, first guess at the structure, which DFT may not use (14 atoms): 11 s on 4 vCPUs (Intel Xeon).", "r²SCAN single point, 13 runs: from 15 s (14 atoms, 128 k-points, light settings) to 2.6 min (28 atoms, 64 k-points, spin-polarised, light settings) on 4 vCPUs, summing to 12 min.", "r²SCAN single point, 6 runs (14 atoms, 128 k-points, spin-polarised, light settings): 6 to 48 s each on 16 vCPUs, summing to 1.8 min.", "r²SCAN relaxation (14 atoms, 128 k-points, 6 steps): 35 s on 4 vCPUs (Intel Xeon 6975P-C).", "r²SCAN single point with band energies (14 atoms, 147 k-points, bands at 132 k-points): 1.7 min on 4 vCPUs (Intel Xeon Platinum 8175M).", "r²SCAN single point with density of states (14 atoms, 75 k-points, 600-point k-mesh for the density of states): 20 s on 4 vCPUs (AMD EPYC 9R45).", "r²SCAN+SOC single point with density of states (14 atoms, 75 k-points, 600-point k-mesh for the density of states): 4 s on one H100 GPU.", "Together these used 86 vCPU-minutes and 4 s of an H100."]}}